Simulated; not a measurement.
{"formula": "Bi2Sb2Te3Se3", "space_group": "R3m", "property": "effective masses", "method": {"name": "r²SCAN+rVV10 without spin–orbit coupling or phonons, as the bare bands' conductivity masses, averaged over each edge's carriers at 300 K", "program": "The DFT code and BoltzTraP2 26.3.1", "known_error": "In our tests on two lead chalcogenides, of whose gaps spin–orbit coupling takes much, masses without it were about four times the measured ones or more."}, "notes": ["A carrier's mass is the harmonic mean over directions.", "The distance to the next band is the least at one k-point, among the states within 0.1 eV of the edge.", "A density-of-states mass gives the effective density of states at 300 K, and can lie under the conductivity mass where a band isn't parabolic.", "The remaining notes are on the crystal's structure and ground state.", "The ground state's two gaps alone don't show whether spin–orbit coupling has inverted the bands.", "Without spin–orbit coupling, the gap in r²SCAN+rVV10 of a compound of Pb, Bi or Po can be far wider than the real one, as it is in PbTe and Bi₂Te₃.", "With spin–orbit coupling a gap in r²SCAN+rVV10 is usually too narrow, unless the bands are inverted, so it needn't be nearer the real one than the gap without."], "caution": "Some of these results are doubtful; see the notes after them.", "structure": {"cell": {"a": 4.212, "c": 60.521}, "sites": [["Bi", "3a", 0, 0, 0], ["Bi", "3a", 0, 0, 0.4959], ["Sb", "3a", 0, 0, 0.1018], ["Sb", "3a", 0, 0, 0.6058], ["Te", "3a", 0, 0, 0.1924], ["Te", "3a", 0, 0, 0.4069], ["Te", "3a", 0, 0, 0.9106], ["Se", "3a", 0, 0, 0.3023], ["Se", "3a", 0, 0, 0.6919], ["Se", "3a", 0, 0, 0.7984]], "relaxed_in": "r²SCAN+rVV10", "starting_structure": "a calculated one from the Materials Project"}, "values": {"electron_mass_mₑ": 0.23, "electron_masses_by_direction_mₑ": {"in the ab plane": 0.2, "along c": 0.37}, "electron_density_of_states_mass_mₑ": 0.21, "effective_density_of_conduction_states_at_300_K_per_cm3": 2.4e+18, "conduction_bottom_at": "Γ", "distance_to_the_next_conduction_band_eV": 0.42, "hole_mass_mₑ": 0.37, "hole_masses_by_direction_mₑ": {"in the ab plane": 0.36, "along c": 0.37}, "hole_density_of_states_mass_mₑ": 0.39, "effective_density_of_valence_states_at_300_K_per_cm3": 6e+18, "valence_top_at": "Γ", "distance_to_the_next_valence_band_eV": 0.32}, "ground_state": {"method": "r²SCAN+rVV10", "program": "dft", "energy_above_hull_meV_per_atom": 2, "magnetic_order": "none"}, "notes_on_the_results": {"notes": ["Spin–orbit coupling, which is left out, takes much of HSE06's gap, so the real masses may be far from these, and even several times lighter.", "Spin–orbit coupling may invert these bands, which would make these masses false."]}, "run_times": {"this_property": ["r²SCAN+rVV10 single point with band energies (10 atoms, 100 k-points, bands at 28 k-points): 21 s on 4 vCPUs (AMD EPYC).", "r²SCAN+rVV10 single point with band energies, 5 runs (10 atoms, 100 k-points): from 21 s (bands at 94 k-points) to 38 s (bands at 320 k-points) on 16 vCPUs (AMD EPYC), summing to 2.3 min.", "BoltzTraP2, band interpolation and Boltzmann transport (10 atoms, 4 bands, 369 irreducible k-points): 14 s on 4 vCPUs (AMD EPYC).", "Together these used 39 vCPU-minutes."]}}